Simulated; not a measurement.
{"material": "amorphous Ge₂₅Sb₂₀Se₅₅", "nominal_atomic_percent": {"Ge": 25.0, "Sb": 20.0, "Se": 55.0}, "how_its_cells_were_made": "A learned potential (a NEP) cooled 6 melts of about 100 atoms (starting temperature 1200 K) at 0.7 K/ps, under 0.3 GPa, and another, PET-MAD, annealed them. VASP, in r²SCAN+rVV10 without spin, then relaxed each glass's atoms and volume at 0 K. The melts were cooled under a load, which was chosen to bring six trial glasses near their measured densities. So fast a quench leaves more disorder than a real glass has, and the composition may really crystallise or unmix.", "cell": "Number 2 of 6. One cell's values scatter about the glass's.", "atoms_in_the_cell": {"Ge": 25, "Sb": 20, "Se": 55}, "structure": {"method": "A learned potential's quench, last relaxed in r²SCAN+rVV10 by our DFT code.", "cubic_cell_side_angstrom": 14.214, "positions_angstrom": {"Ge": [[0.75, 13.93, 9.89], [4.39, 13.78, 1.92], [13.92, 10.24, 0.19], [10.19, 2.48, 3.52], [3.79, 12.03, 10.15], [1.5, 0.16, 6.7], [11.19, 13.76, 11.52], [4.31, 4.53, 4.57], [10.67, 5.89, 2.08], [8.1, 11.87, 7.41], [12.88, 2.87, 1.47], [14.05, 5.47, 12.81], [12.3, 2.3, 9.45], [13.69, 2.93, 5.78], [1.65, 1.33, 0.14], [12.64, 7.84, 10.42], [9.89, 14.14, 0.66], [6.7, 6.02, 12.39], [10.27, 5.97, 12.38], [3.39, 2.97, 13.92], [10.88, 5.51, 8.17], [3.01, 6.22, 11.29], [8.14, 8.57, 6.76], [11.71, 11.09, 2.83], [13.73, 7.51, 6.94]], "Sb": [[13.77, 13.25, 12.26], [0.11, 8.83, 3.74], [6.97, 4.99, 5.7], [2.08, 6.2, 4.18], [9.48, 11.59, 14.19], [0.66, 13.47, 3.17], [7.19, 8.65, 1.62], [6.82, 11.82, 5.05], [3.93, 9.87, 3.53], [6.72, 2.69, 0.09], [10.07, 8.86, 4.85], [4.95, 9.42, 11.88], [9.54, 13.09, 4.59], [4.99, 8.62, 9.03], [5.4, 0.53, 7.04], [6.73, 12.81, 14.12], [8.93, 1.46, 5.84], [1.1, 10.1, 8.75], [3.51, 3.68, 8.12], [3.11, 5.38, 0.86]], "Se": [[10.4, 11.84, 6.7], [1.76, 9.64, 1.89], [12.8, 10.02, 9.6], [7.85, 0.2, 1.87], [13.93, 7.8, 12.4], [0.14, 12.5, 8.05], [9.81, 7.16, 0.08], [13.98, 1.53, 12.93], [8.07, 9.88, 8.79], [4.65, 2.27, 1.78], [3.12, 13.41, 4.06], [12.83, 12.32, 0.86], [6.07, 9.17, 5.77], [1.52, 4.34, 11.47], [12.47, 8.87, 1.7], [10.3, 7.63, 10.65], [9.24, 3.79, 1.77], [11.56, 3.1, 7.2], [10.07, 11.66, 11.69], [5.82, 2.59, 8.53], [5.2, 5.61, 10.57], [12.28, 3.77, 3.83], [0.49, 1.75, 8.61], [8.17, 6.37, 7.64], [10.08, 1.21, 12.88], [13.6, 11.19, 4.6], [0.93, 1.98, 2.34], [6.12, 5.33, 0.39], [4.99, 2.31, 12.32], [3.06, 2.58, 5.84], [3.15, 7.35, 13.36], [2.0, 10.82, 11.16], [8.45, 4.54, 11.71], [4.74, 5.74, 6.73], [11.51, 6.73, 6.07], [0.83, 5.48, 6.29], [12.01, 4.34, 12.32], [11.49, 0.7, 2.33], [4.11, 10.96, 8.05], [7.31, 8.31, 12.28], [0.38, 5.32, 0.89], [13.45, 6.1, 9.03], [2.51, 7.44, 9.34], [6.54, 1.22, 4.81], [5.91, 11.78, 11.21], [3.15, 0.07, 9.99], [7.58, 13.98, 8.42], [5.49, 10.73, 0.83], [11.03, 0.19, 9.27], [8.85, 6.91, 3.53], [4.97, 7.7, 2.61], [13.62, 0.28, 5.3], [2.59, 8.53, 5.37], [8.3, 10.44, 3.22], [2.56, 13.38, 0.21]]}}, "density": {"method": "The volume that VASP's r²SCAN+rVV10 gave after the learned potential's quench.", "known_error": "It was about 4% under the measured density in 32 chalcogenide glasses and films.", "g_per_cm3": 4.97}, "thermal_conductivity": {"method": "Calculated by the harmonic theory of Allen and Feldman, in r²SCAN+rVV10 without spin, by our plane-wave PAW DFT code. That relaxed the cell's atoms again at its volume, to 0.003 eV/Å, and found its force constants by perturbation theory, at 300 eV and Γ. They were interpolated to 4×4×4 wavevectors. The long-ranged forces of the Born charges are left out in this cell, where the filled and empty levels at that k-point, which may be a defect's, lie within 0.5 eV, and the levels there are smeared by 0.05 eV. A mode's diffusivity sums its couplings to the others by the heat flux, and we gave that sum's delta function a Gaussian's standard deviation of 0.37 meV, which is four spacings of the lower half of the modes. The modes have Bose–Einstein statistics, and the structure is frozen at every temperature. Anharmonicity, the long free paths of sound waves, any electrons' heat and a film's interfaces are left out.", "known_error": "It usually reads low, and it failed its check on changes. For about 35 chalcogenide glasses and films at room temperature, it gave a median of about 0.75 of the measured value, and 0.6 to 1.15 for eight in ten. Most bulk selenides read about 0.7, as did Ge₂Sb₂Te₅, the best-measured film, while one laboratory's films and two Te-rich glasses mostly read high. It followed the changes among bulk Ge–Ga–Se glasses, but among like tellurides it did worse than assuming none. Other temperatures are unchecked, and many such glasses soften or crystallise below 600 K.", "at_300_k_w_per_m_k": 0.159, "along_x_y_and_z_at_300_k_w_per_m_k": [0.179, 0.161, 0.136], "by_temperature_w_per_m_k": {"100 K": 0.144, "150 K": 0.153, "200 K": 0.156, "250 K": 0.158, "300 K": 0.159, "400 K": 0.16, "500 K": 0.16, "600 K": 0.161}}, "run_times": ["r²SCAN+rVV10 relaxation, perturbation theory and Allen–Feldman sums in our DFT code (100 atoms): 1,059 s on 16 vCPUs (AMD EPYC)."]}